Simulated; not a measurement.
{"formula": "NiPt", "space_group": "P4/mmm", "property": "dilute substitutional solute", "of": {"solute": "Ag"}, "method": {"name": "r²SCAN supercell, relaxed in a fixed cell and corrected for its strain", "program": "dft", "known_error": "In pure non-magnetic metals, plain r²SCAN missed 22 measured heats of solution by 0.13 eV on average and up to 0.5, 32 changes of volume by 0.6 Å³ and up to 3.8, with transition metals' the worst, and 18 bindings with a vacancy by 0.07 eV and up to 0.2, and all three heats at saturation were 0.3 to 0.7 eV too high; no compound was checked; no magnet was checked in this functional."}, "notes": ["One atom of Ag took the place of one of Ni or Pt in a ferromagnetic supercell of 64 atoms that repeats every 10.5 Å, and the atoms were relaxed in the fixed cell. Each of two unlike sites was calculated.", "No site between the atoms was calculated. Each relaxation kept its starting symmetry, so a lower form with less would have been missed. Zero-point motion and the entropy of vibrations are left out.", "The values leave out spin–orbit coupling.", "The remaining notes are on the crystal's structure and ground state.", "r²SCAN can give a metal moments that are too large, or that the real one lacks, and can choose the wrong order."], "caution": "The crystal's structure or ground state is in some doubt; see the notes after the results.", "structure": {"cell": {"a": 2.71, "c": 3.572}, "sites": [["Ni", "1a", 0, 0, 0], ["Pt", "1d", 0.5, 0.5, 0.5]], "relaxed_in": "r²SCAN", "starting_structure": "a calculated one from the Materials Project"}, "values": {"replaces": "Ni", "heat_of_solution_from_its_element_eV": 0.6, "chemical_potential_of_the_replaced_atom_for_that_heat_from_its_element_eV": -0.16, "heat_of_solution_at_saturation_eV": 0.66, "change_of_volume_Å3_per_solute_atom": 6.9}, "ground_state": {"method": "r²SCAN", "program": "dft", "energy_above_hull_meV_per_atom": 0, "magnetic_order": "ferromagnetic"}, "notes_on_the_results": {"notes": ["Its heat of solution on Ni is 0.60 eV, counted from fcc Ag (space group Fm-3m). That is for the growth of the host that favours the solute most, with a chemical potential, counted from the element at 0 K, of −0.16 eV for Ni, in equilibrium with solid Ni₃Pt₅ from Alexandria. It would be 0.69 eV on Pt, in the growth that favours each. So those differences aren't site preferences. In a growth in which the host is poorest in Ni, the Ag prefers the site of Ni to that of Pt by 0.20 eV. In a growth in which the host is poorest in Pt, the Ag prefers the site of Pt to that of Ni by 0.03 eV. At saturation the heat on Ni is 0.66 eV, with chemical potentials, counted from the elements at 0 K, of −0.01 eV for Ag and −0.11 eV for Ni, in equilibrium with solid PtAg from the Materials Project. The higher that is, the less dissolves.", "Relaxing moves the nearest atoms: 8 Pt by 0.08 Å outwards on average; 4 Ni by 0.01 Å outwards on average. By the cell's stress and the host's bulk modulus, each atom of Ag would swell the crystal by 6.9 Å³, or 53% of a mean atom's volume. For the fixed cell's strain, 0.03 eV has been taken off its energy there. The Ag has next to no moment. It changes the crystal's net moment by −1.04 μB.", "The remaining notes are on the crystal's structure and ground state.", "Learned potentials relaxed some other structures of this formula and put them higher, and DFT didn't calculate them, so one may still be lower."]}, "run_times": {"this_property": ["Choice of a supercell: 3 s on 16 vCPUs (Intel Xeon).", "r²SCAN single point, 3 runs (2 atoms, 6,144 k-points, spin-polarised): 10 to 19 s each on 4 vCPUs (AMD EPYC), summing to 46 s.", "r²SCAN single point, 7 runs (64 atoms, spin-polarised): from 77 s (3×3×3 k-mesh) to 6.3 min (192 k-points) on 16 vCPUs (AMD EPYC), summing to 23 min.", "r²SCAN relaxation in a fixed cell, 4 runs (64 atoms, 3×3×3 k-mesh, spin-polarised): from 1.9 min (4 steps) to 2.1 min (5 steps) on 16 vCPUs (AMD EPYC), summing to 7.9 min.", "Together these used 8.3 vCPU-hours.", "Its runs, timed or not, include those on the perfect crystal, but not any shared ones behind its elements' energies and its competing phases."]}}